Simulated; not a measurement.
{"material": "amorphous Nb₀.₆Ta₀.₄O₂.₅ on 4H-SiC", "family": "amorphous insulators on GaN and silicon carbide", "design": {"channel": "4H-SiC", "host": "Nb", "guest": "Ta", "share": 0.4, "nitrogen": 0}, "what": "band alignment of amorphous Nb₀.₆Ta₀.₄O₂.₅ on 4H-SiC(0001)", "method": "The line-up is the mean of 10 stacks in r²SCAN, and the insulator's edges are the median of 6 vibrating cells in dielectric-dependent PBE0. All were quenched with the learned potential PET-MAD. The channel's edges are HSE06's, with spin–orbit coupling. The code is our DFT code, but for the channel's lattice and spin–orbit shift and the permittivity, which are VASP's. The interfaces are abrupt, with no interlayer. A stack has a gap if r²SCAN gives it over 0.3 eV at its one k-point. The others are averaged in, and the barriers are unsound if they are the majority. The optical permittivity is from r²SCAN in VASP.", "check_against_measurements": {"summary": "Barriers for holes were compared with 18 photoemission values from three groups, mostly of simple oxides on GaN. A change of insulator within one group's values was 0.63 eV off, against 1.03 eV for predicting no change, but among the metal oxides alone it was hardly better than predicting no change. Barriers for electrons failed the same check (1.6 eV off, no better than no change), and oxynitrides, the interface's own dipole and the other properties are unchecked.", "properties": {"barrier for holes": {"bar": "missed, with an error in a change of 0.63 eV, where 0.5 was allowed and predicting no change gives 1.03", "least_change_taken_as_resolved": "0.65 eV"}}, "failed": {"barrier for electrons": "an error in a change of 1.63 eV, against a bar of 0.50 and 1.60 for predicting no change"}}, "known_limit": "Against 12 measured cases on GaN and SiC, ten of this method's conduction edges were within about 0.8 eV, as often high as low. MgO's was about 3 eV too low, and that of an oxide of Al and Ti 1.5 eV too high. So a change in the barrier for electrons between insulators was no better than predicting none.", "caveats": ["By our own rule, a cell is partly crystallised if its cations' strongest Bragg peak is over half a perfect crystal's. Glassy ones have 0.15 to 0.4 of it, and some lie between.", "The hybrid's gaps of these glasses can miss those of real films by about 2 eV either way. Silica's is 9.9 eV against a measured 8.9 (Afanas'ev and Stesmans, 2000), and MgO's barriers on GaN are 2.3 eV for holes and 0.1 for electrons, against a measured 1.2 and 2.8 (Supardan and colleagues, 2019)."], "percent_of_stacks_with_a_gap": 100.0, "channel_gap_ev": 3.137, "values": {"electron_barrier_ev": -0.304, "hole_barrier_ev": 2.222, "insulator_gap_ev": 5.056}, "standard_errors_of_sampling": {"electron_barrier_ev": 0.078, "hole_barrier_ev": 0.061, "insulator_gap_ev": 0.077}, "partly_crystallised_but_counted_with_the_rest": {"stacks": "0 of 10", "cells_of_the_glass": "0 of 6"}, "definitions": "The barrier for holes is the channel's valence edge less the insulator's, and that for electrons is the insulator's conduction edge less the channel's. By our own rule, the glass's valence edge passes over one filled level for every 20 anions, which in oxides usually puts it 0.2 to 0.7 eV under the highest, and with nitrogen can put it further. Its conduction edge passes over up to as many empty levels that are spread over fewer than ten atoms.", "run_times": ["r²SCAN and HSE06 on the channel's crystal in our DFT code (8 atoms): 8 s on 16 vCPUs (Intel Xeon).", "melt, quench and vibrations of the glass with PET-MAD, 6 runs (98 atoms): 1,903 to 2,252 s each on 4 vCPUs (AMD EPYC).", "r²SCAN relaxation of the glass in our DFT code, 6 runs (98 atoms): 242 to 1,054 s each on 16 vCPUs (AMD EPYC, Intel Xeon).", "levels of the glass in our DFT code, once with HSE06 and twice with dielectric-dependent PBE0, 6 runs (98 atoms): 221 to 472 s each on 16 vCPUs (AMD EPYC, Intel Xeon).", "melt and quench of the insulator on the channel with PET-MAD, 10 runs (278 atoms): 1,050 to 1,854 s each on 16 vCPUs (AMD EPYC).", "r²SCAN relaxation of the stack in our DFT code, 10 runs (374 atoms): 316 to 872 s each on 16 vCPUs (Intel Xeon)."]}